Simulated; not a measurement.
{"formula": "HfVIr", "space_group": "Imma", "property": "electric field gradients and quadrupole couplings", "method": {"name": "r²SCAN", "program": "dft", "known_error": "These runs use's own PAW data, which differ from the ground state's."}, "notes": ["The gradients are for atoms at rest. Vzz is the tensor's principal value of largest size. A coupling is the size of eQVzz/h, for the isotope's tabulated quadrupole moment Q (Stone, IAEA, INDC(NDS)-0833, 2021).", "Spin–orbit coupling is left out, which can move the gradients at and beside Hf and Ir. In our tests it moved some heavy elements' by next to nothing, and Bi's in Bi₂Se₃ by over half."], "caution": "Some of these results are doubtful; see the notes after them.", "structure": {"cell": {"a": 4.951, "b": 5.421, "c": 7.206}, "sites": [["Hf", "4e", 0, 0.25, 0.6221], ["V", "4c", 0.25, 0.25, 0.25], ["Ir", "4a", 0, 0, 0]], "relaxed_in": "r²SCAN", "starting_structure": "a calculated one, made by putting other elements into a structure from the Materials Project or the Crystallography Open Database and relaxing it with the learned potential PET-OMat"}, "values": {"sites": {"Hf": {"Vzz_1e21_V_per_m2": -3.46, "asymmetry": 0.39, "isotope": "177Hf", "quadrupole_coupling_size_MHz": 282, "highest_NQR_line_MHz": 59.5}, "V": {"Vzz_1e21_V_per_m2": -2.95, "asymmetry": 0.04, "isotope": "51V", "quadrupole_coupling_size_MHz": 3.71, "highest_NQR_line_MHz": 0.796}, "Ir": {"Vzz_1e21_V_per_m2": -11.1, "asymmetry": 0.76, "Vzz_axis": "towards a neighbouring Ir", "isotope": "191Ir", "quadrupole_coupling_size_MHz": 220, "highest_NQR_line_MHz": 120}}}, "ground_state": {"method": "r²SCAN", "program": "dft", "energy_above_hull_meV_per_atom": 0, "magnetic_order": "none"}, "notes_on_the_results": {"notes": ["By Löwdin's projections in the DFT code, Ir's d orbitals hold 7.90 electrons, and dxy + dx²−y² − (dxz + dyz)/2 − dz² is +0.06, with z along the axis of Vzz. These counts move charge from anions to cations, so they compare only between sites with like neighbours, and to about 0.03 electron. A positive imbalance makes Vzz more positive, but uneven p orbitals, which aren't counted, often outweigh it.", "The gradient at Ir is less sure than the known error says.", "At Hf and V, a coarser mesh of k-points may change the gradient by up to a quarter, or by 0.04 × 10²¹ V/m² where it is small."]}, "run_times": {"this_property": ["r²SCAN single point with electric field gradients (6 atoms, 4,320 k-points): 4.6 min on 4 vCPUs (Intel Xeon).", "r²SCAN single point with electric field gradients on a coarser k-mesh as a check (6 atoms, 1,944 k-points): 2.4 min on 4 vCPUs (Intel Xeon).", "r²SCAN single point (6 atoms, 10×10×10 k-mesh): 35 s on 4 vCPUs (AMD EPYC).", "Together these used 30 vCPU-minutes."]}}